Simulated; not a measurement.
{"formula": "Na2BaTa2O7", "space_group": "I4/mmm", "property": "band gap", "method": {"name": "HSE06, without phonons or spin–orbit coupling, but for the values that name the coupling", "program": "dft", "known_error": "In our tests on 25 oxides of early transition metals to which it gave 2 to 4 eV, HSE06 missed the measured gap, mostly an edge of absorption, by 0.4 eV on average, and was usually too wide."}, "notes": ["The change that spin–orbit coupling makes to the gap is from HSE06 made self-consistent with it.", "Coordinates of k are in the reciprocal axes of the conventional cell."], "values": {"band_gap_eV": 3.56, "gap_type": "indirect", "valence_top_at": "zone-boundary point k = (0.5, 0.5, 0)", "conduction_bottom_at": "Γ", "least_direct_gap_eV": 3.91, "least_direct_gap_at": "Γ", "band_gap_with_spin_orbit_eV": 3.55, "least_direct_gap_with_spin_orbit_eV": 3.84}, "structure": {"cell": {"a": 3.986, "c": 20.611}, "sites": [["Na", "4e", 0, 0, 0.1957], ["Ba", "2a", 0, 0, 0], ["Ta", "4e", 0, 0, 0.3935], ["O", "2b", 0, 0, 0.5], ["O", "4e", 0, 0, 0.3047], ["O", "8g", 0, 0.5, 0.0984]], "relaxed_in": "r²SCAN", "starting_structure": "a calculated one, made by putting other elements into a structure from the Materials Project or the Crystallography Open Database and relaxing it with the learned potential PET-OMat"}, "ground_state": {"method": "r²SCAN", "program": "dft", "energy_above_hull_meV_per_atom": 27, "band_gap_eV": 2.55, "band_gap_with_spin_orbit_eV": 2.54, "magnetic_order": "none"}, "run_times": {"this_property": ["HSE06 single point with band energies (12 atoms, 64 k-points, bands at 2 k-points): 14 s on 16 vCPUs (AMD EPYC).", "HSE06 single point with band energies (12 atoms, 25 k-points, bands at 1 k-point): 11 s on 16 vCPUs (AMD EPYC).", "HSE06+SOC single point with band energies (12 atoms, 25 k-points, bands at 1 k-point): 59 s on 16 vCPUs (Intel Xeon).", "Together these used 22 vCPU-minutes."]}}